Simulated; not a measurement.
{"series": "OH* → H* + O* on NiSi(111)", "what_changes": "the layer that covers the face", "about": "These values are gathered from the members' own records, and the series may have further members that aren't given here. A pair of members is compared in the methods that have both. The methods disagree on it if two put it in opposite orders, each by more than any stated margin, and it's otherwise too close to tell if one is within that margin. Signs are counted likewise. A percentage is null where the mean size is within the margin. Agreement between methods doesn't show that they're right.", "quantities": [{"quantity": "the top above the reactants, in eV", "methods_and_checks": ["Plane-wave PAW DFT. rev-vdW-DF2 made the structures and vibrations, from starts that learned potentials proposed, and r²SCAN+rVV10, optB88-vdW and RPBE are single points on those structures. optB88-vdW is close kin to rev-vdW-DF2, so their agreement shows little. RPBE has no dispersion, so it binds large fragments too weakly, to the slab and to each other. A star marks what is adsorbed. Energies are electronic, with no zero-point energy unless they say so. PET-MAD ran with D3 dispersion. A covered cell keeps its whole layer, and no barrier to getting through that is counted. Against 15 barriers of small molecules on Ru, Rh, Ir and NiAl, derived from measurements (three are those of functionals that match molecular beams, one of them RPBE), the mean absolute error was 0.41 eV (46% of the mean size) in rev-vdW-DF2, 0.50 (55%) in r²SCAN+rVV10, 0.35 (39%) in optB88-vdW and 0.16 (18%) in RPBE. On average rev-vdW-DF2 put the 7 from the gas 0.56 eV (77%) too low, the 5 splittings on the surface 0.29 eV (31%) too low and the 3 recombinations 0.28 eV (22%) too high. In rev-vdW-DF2, 29 differences between them of over 0.2 eV (0.87 on average) were 58% off, and 86% had the right sign. So rev-vdW-DF2 missed our pass mark (0.2 eV and 25%, with differences under 50% off and 85% right in sign). RPBE met it. Trends between faces are barely tested. No measured case had a halogen, a precursor or a large ligand, or was on Mo or a silicide. That check is of clean faces. Among spectators only two values were checked, water's binding among O on Ru and CO's barrier to burning among O on Rh (with 0.44 of a layer, against the measured 0.5), and the mean absolute error was 0.18 eV (20% of the mean size) in rev-vdW-DF2, 0.33 (37%) in r²SCAN+rVV10, 0.18 (21%) in optB88-vdW and 0.27 (30%) in RPBE. These are too few for a pass."], "members": [{"member": "none", "rev-vdW-DF2": 0.93, "r²SCAN+rVV10": 1.0, "optB88-vdW": 0.99, "RPBE": 1.12}, {"member": "O*, 15 in the cell, or 13.0 a nm²", "note": "Its own record lists doubts. ", "rev-vdW-DF2": 0.68, "r²SCAN+rVV10": 0.7, "optB88-vdW": 0.72, "RPBE": 0.65}], "agreement": {"margin": 0.05, "all methods but RPBE": {"on_each_member's_sign": {"agree": 2, "disagree": 0}, "on_each_pair's_order": {"agree": 1, "disagree": 0}}, "all methods": {"on_each_member's_sign": {"agree": 2, "disagree": 0}, "on_each_pair's_order": {"agree": 1, "disagree": 0}}, "r²SCAN+rVV10 against rev-vdW-DF2": {"on_each_member's_sign": {"agree": 2, "disagree": 0}, "on_each_pair's_order": {"agree": 1, "disagree": 0}, "mean_difference": 0.045, "mean_absolute_difference_as_percent_of_the_mean_size": 5.6, "mean_absolute_difference_in_changes_between_members_as_percent_of_their_mean_size": 20.0}, "optB88-vdW against rev-vdW-DF2": {"on_each_member's_sign": {"agree": 2, "disagree": 0}, "on_each_pair's_order": {"agree": 1, "disagree": 0}, "mean_difference": 0.05, "mean_absolute_difference_as_percent_of_the_mean_size": 6.2, "mean_absolute_difference_in_changes_between_members_as_percent_of_their_mean_size": 8.0}, "RPBE against rev-vdW-DF2": {"on_each_member's_sign": {"agree": 2, "disagree": 0}, "on_each_pair's_order": {"agree": 1, "disagree": 0}, "mean_difference": 0.08, "mean_absolute_difference_as_percent_of_the_mean_size": 13.7, "mean_absolute_difference_in_changes_between_members_as_percent_of_their_mean_size": 88.0}}}]}